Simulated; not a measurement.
{"material": "Pm-3m Ti₃AlN(100) on Fm-3m Ir(100)", "family": "joints between two conductors", "design": {"substrate": "Ir", "film": "Ti3AlN", "fit": 1}, "method": "One abrupt interface between two stoichiometric slabs in vacuum, at 0 K, with the film strained to the substrate. Indices are on the axes of each space group's standard setting. Each crystal was relaxed beforehand in r²SCAN+rVV10 in VASP. The learned potential PET-MAD ranked its faces and endings, and with D3 chose the arrangement, and but for magnetic metals and some other magnets set the film's thinning and inner displacements and each slab's far face, which DFT holds as they are. r²SCAN+rVV10 in our DFT code (PAW, 480 eV, dipole correction) relaxed up to 6 Å on each side of the interface, and the same atoms of each slab alone, for up to three pairs of endings. The values are those of the pair with the highest work of separation less the cost of its two cuts, which is the potential's less what the bare slabs gain in DFT.", "check_against_measurements": {"summary": "The works were compared with published values for 30 pairs. The 6 pairs of solid elements, whose values rest on estimated surface energies, were 0.27 J/m² off (root mean square), but the 24 of a metal on a carbide, nitride or boride, mostly measured as liquid drops and then raised by 28% (the median by which the solid metals' calculated surface energies exceed their liquids' measured surface tensions), were 1.3 J/m² too high on average, and their differences hardly beat predicting none (1.15 against 1.26 J/m²). The work functions of 41 faces, nearly all of elements, were 0.31 eV off, and 0.11 eV too low on average. Works between other compounds, and the distance, are unchecked. About a fifth of the library was added after this comparison: most of its magnets, ordered alloys and semimetals, every crystal of over 24 atoms, and those with Pr, Nd or a noble gas.", "properties": {"work of separation": {"bar": "missed, with an error in a change of 1.18 J/m², against a bar of 0.45 and 1.44 for predicting no change", "least_change_taken_as_resolved": "1.45 J/m²"}, "contact potential": {"bar": "missed, with an error in a change of 0.41 eV, against a bar of 0.30 and 0.82 for predicting no change", "least_change_taken_as_resolved": "0.45 eV"}}}, "warnings": ["Nothing tests how far the two crystals would react in time, or whether this interface could be grown. Other faces, endings or oxygen contents can give very different values."], "substrate": {"formula": "Ir", "space_group": "Fm-3m", "lattice_lengths_A": [3.833, 3.833, 3.833], "face": "(100)", "cells_in_the_ending": 1, "outer_planes_before_relaxing": "Ir, Ir at 1.9 Å", "bare_work_function_eV": 5.71}, "film": {"formula": "Ti3AlN", "space_group": "Pm-3m", "lattice_lengths_A": [4.11, 4.11, 4.11], "face": "(100)", "cells_in_the_ending": 1, "outer_planes_before_relaxing": "TiAl, Ti₂N at 2.1 Å", "on_the_relaxed_bare_face": "each element's outermost atom lies at a depth of 0.0 Å for Ti, 0.0 Å for Al and 2.0 Å for N", "note": "The lattice lengths are the unstrained crystal's, and the bare levels the strained film's.", "bare_work_function_eV": 4.2}, "fit": "4 cells of Ti₃AlN(100) on 9 of Ir(100), with [001] along [011], in 66.1 Å² and 123 atoms; the film is strained by −1.1% and −1.1% in the plane and +1.4% along its normal", "values": {"work_of_separation_J_per_m2": 5.45, "shortest_distance_across_A": 2.46, "contact_potential_eV": -1.51}, "standard_errors": {}, "definitions": {"work_of_separation_J_per_m2": "The energy to part the interface into two relaxed slabs, with the film still strained.", "shortest_distance_across_A": "The shortest distance between an atom of the substrate and one of the film.", "contact_potential_eV": "The film's work function less the substrate's, on the bare faces that join."}, "search": ["the learned potential PET-MAD, with D3's dispersion, relaxed 32 placings of 2 pairs of endings, and has a work of separation of 5.69 J/m² for this one", "Ti₃AlN ends, before relaxing and in one cell of its face, in TiAl, Ti₂N at 2.1 Å"], "other_endings": ["in the same DFT with Ti₃AlN ending in Ti₂N, TiAl at 2.1 Å, which ranks 0.45 J/m² behind: contact potential −1.97 eV and work of separation 5.02 J/m², with a bare work function of 3.74 eV for Ti₃AlN and N–Ir nearest across (its joined cell's furthest atom, of Ti, moved 0.58 Å)"], "bonding": "shortest distance across 2.46 Å (Al–Ir, the film's atom first); contacts within 1.17 times their covalent radii and 0.7 Å of both atoms' shortest: Al–Ir 13.6 per nm² at 2.46–2.66 Å, Ti–Ir 24.2 per nm² at 2.47–3.14 Å", "structure": {"cell_A": [[8.13, 0.0, 0.0], [0.0, 8.13, 0.0], [0.0, 0.0, 38.4]], "symbols": "Ir Ir Ir Ir Ir Ir Ir Ir Ir Ir Ir Ir Ir Ir Ir Ir Ir Ir Ir Ir Ir Ir Ir Ir Ir Ir Ir Ir Ir Ir Ir Ir Ir Ir Ir Ir Ir Ir Ir Ir Ir Ir Ir Ir Ir Ir Ir Ir Ir Ir Ir Ir Ir Ir Ir Ir Ir Ir Ir Ir Ir Ir Ir Ti Ti N Ti Al Ti Ti N Ti Al Ti Ti N Ti Al Ti Ti N Ti Al Ti Ti N Ti Al Ti Ti N Ti Al Ti Ti N Ti Al Ti Ti N Ti Al Ti Ti N Ti Al Ti Ti N Ti Al Ti Ti N Ti Al Ti Ti N Ti Al", "substrate_atoms": 63, "positions_from_the_learned_potential_A": [[0.01, 8.12, 7.22], [1.36, 1.35, 9.05], [0.0, 8.13, 10.97], [1.36, 1.36, 12.91], [0.0, 0.0, 14.84], [1.33, 1.33, 16.79], [0.0, 0.0, 18.99], [0.01, 2.7, 7.22], [1.36, 4.06, 9.05], [0.0, 2.71, 10.97], [1.36, 4.07, 12.91], [0.0, 2.71, 14.84], [1.37, 4.07, 16.74], [0.0, 2.71, 18.65], [0.01, 5.41, 7.22], [1.36, 6.77, 9.05], [0.0, 5.42, 10.97], [1.36, 6.78, 12.91], [0.0, 5.42, 14.84], [1.33, 6.8, 16.79], [0.0, 5.43, 18.65], [2.72, 8.12, 7.22], [4.07, 1.35, 9.05], [2.71, 8.13, 10.97], [4.07, 1.36, 12.91], [2.71, 0.0, 14.83], [4.06, 1.37, 16.74], [2.71, 0.0, 18.65], [2.72, 2.7, 7.22], [4.07, 4.06, 9.05], [2.71, 2.71, 10.97], [4.07, 4.07, 12.91], [2.69, 2.69, 14.81], [4.07, 4.07, 16.6], [2.74, 2.74, 18.58], [2.72, 5.41, 7.22], [4.07, 6.77, 9.05], [2.71, 5.42, 10.97], [4.07, 6.78, 12.91], [2.69, 5.44, 14.81], [4.06, 6.77, 16.74], [2.74, 5.4, 18.58], [5.43, 8.12, 7.22], [6.78, 1.35, 9.05], [5.42, 8.13, 10.97], [6.78, 1.36, 12.91], [5.42, 0.0, 14.84], [6.8, 1.33, 16.79], [5.42, 0.0, 18.65], [5.43, 2.7, 7.22], [6.78, 4.06, 9.05], [5.42, 2.71, 10.97], [6.78, 4.07, 12.91], [5.44, 2.69, 14.81], [6.76, 4.07, 16.74], [5.4, 2.74, 18.58], [5.43, 5.41, 7.22], [6.78, 6.77, 9.05], [5.42, 5.42, 10.97], [6.78, 6.78, 12.91], [5.44, 5.44, 14.81], [6.8, 6.8, 16.79], [5.4, 5.4, 18.58], [2.03, 4.07, 30.84], [8.13, 2.04, 30.84], [2.03, 2.03, 31.18], [2.03, 2.04, 28.95], [0.0, 4.07, 28.96], [2.03, 4.07, 26.88], [8.13, 2.03, 26.88], [2.03, 2.03, 26.87], [2.11, 2.11, 24.81], [8.13, 4.07, 24.88], [2.1, 4.07, 22.63], [8.13, 2.18, 22.91], [2.05, 2.05, 22.69], [1.68, 1.68, 20.54], [8.13, 4.07, 20.75], [6.1, 4.07, 30.84], [4.06, 2.04, 30.84], [6.1, 2.03, 31.18], [6.1, 2.04, 28.95], [4.07, 4.07, 28.96], [6.1, 4.07, 26.88], [4.06, 2.03, 26.88], [6.1, 2.03, 26.87], [6.02, 2.11, 24.81], [4.07, 4.07, 24.79], [6.02, 4.07, 22.63], [4.06, 2.1, 22.63], [6.08, 2.05, 22.69], [6.44, 1.68, 20.54], [4.07, 4.07, 20.41], [2.03, 0.0, 30.84], [8.13, 6.1, 30.84], [2.03, 6.1, 31.18], [2.03, 6.1, 28.95], [0.0, 0.0, 28.96], [2.03, 0.0, 26.88], [8.13, 6.1, 26.88], [2.03, 6.1, 26.87], [2.11, 6.02, 24.81], [8.13, 0.0, 24.78], [2.18, 0.0, 22.91], [8.13, 5.95, 22.91], [2.04, 6.09, 22.69], [1.68, 6.45, 20.54], [8.13, 0.0, 21.46], [6.1, 0.0, 30.84], [4.06, 6.1, 30.84], [6.1, 6.1, 31.18], [6.1, 6.1, 28.95], [4.07, 0.0, 28.96], [6.1, 0.0, 26.88], [4.06, 6.1, 26.88], [6.1, 6.1, 26.87], [6.02, 6.02, 24.81], [4.07, 0.0, 24.88], [5.95, 0.0, 22.91], [4.06, 6.03, 22.62], [6.08, 6.08, 22.69], [6.44, 6.45, 20.54], [4.07, 0.0, 20.75]], "relaxed_positions_A": [[0.01, 8.12, 7.22], [1.36, 1.35, 9.05], [0.0, 8.13, 10.97], [1.36, 1.36, 12.91], [0.0, -0.0, 14.86], [1.35, 1.35, 16.78], [-0.0, 0.0, 18.81], [0.01, 2.7, 7.22], [1.36, 4.06, 9.05], [0.0, 2.71, 10.97], [1.36, 4.07, 12.91], [0.0, 2.71, 14.84], [1.36, 4.07, 16.75], [0.0, 2.71, 18.67], [0.01, 5.41, 7.22], [1.36, 6.77, 9.05], [0.0, 5.42, 10.97], [1.36, 6.78, 12.91], [0.0, 5.42, 14.84], [1.35, 6.78, 16.78], [0.0, 5.42, 18.67], [2.72, 8.12, 7.22], [4.07, 1.35, 9.05], [2.71, 8.13, 10.97], [4.07, 1.36, 12.91], [2.71, -0.0, 14.84], [4.07, 1.36, 16.75], [2.71, 0.0, 18.67], [2.72, 2.7, 7.22], [4.07, 4.06, 9.05], [2.71, 2.71, 10.97], [4.07, 4.07, 12.91], [2.7, 2.7, 14.82], [4.07, 4.07, 16.64], [2.72, 2.72, 18.59], [2.72, 5.41, 7.22], [4.07, 6.77, 9.05], [2.71, 5.42, 10.97], [4.07, 6.78, 12.91], [2.7, 5.43, 14.82], [4.07, 6.77, 16.75], [2.72, 5.41, 18.59], [5.43, 8.12, 7.22], [6.78, 1.35, 9.05], [5.42, 8.13, 10.97], [6.78, 1.36, 12.91], [5.42, -0.0, 14.84], [6.78, 1.35, 16.78], [5.42, -0.0, 18.67], [5.43, 2.7, 7.22], [6.78, 4.06, 9.05], [5.42, 2.71, 10.97], [6.78, 4.07, 12.91], [5.43, 2.7, 14.82], [6.77, 4.07, 16.75], [5.41, 2.72, 18.59], [5.43, 5.41, 7.22], [6.78, 6.77, 9.05], [5.42, 5.42, 10.97], [6.78, 6.78, 12.91], [5.43, 5.43, 14.82], [6.78, 6.78, 16.78], [5.41, 5.41, 18.59], [2.03, 4.07, 30.99], [8.13, 2.04, 30.99], [2.03, 2.04, 31.33], [2.03, 2.04, 29.1], [0.0, 4.07, 29.11], [2.03, 4.07, 27.03], [8.13, 2.03, 27.03], [2.03, 2.04, 27.02], [2.12, 2.12, 24.94], [8.13, 4.07, 24.96], [2.06, 4.07, 22.74], [8.13, 2.09, 22.99], [2.05, 2.05, 22.8], [1.79, 1.78, 20.67], [8.13, 4.07, 20.81], [6.1, 4.07, 30.99], [4.06, 2.04, 30.99], [6.1, 2.04, 31.33], [6.1, 2.04, 29.1], [4.07, 4.07, 29.11], [6.1, 4.07, 27.03], [4.06, 2.03, 27.03], [6.1, 2.04, 27.02], [6.01, 2.12, 24.94], [4.07, 4.07, 24.9], [6.07, 4.07, 22.74], [4.07, 2.04, 22.74], [6.08, 2.05, 22.8], [6.34, 1.78, 20.67], [4.07, 4.07, 20.46], [2.03, 0.0, 30.99], [8.13, 6.1, 30.99], [2.03, 6.1, 31.33], [2.03, 6.1, 29.1], [0.0, 0.0, 29.11], [2.03, 0.0, 27.03], [8.13, 6.1, 27.03], [2.03, 6.1, 27.02], [2.12, 6.01, 24.94], [8.13, 0.0, 24.94], [2.08, 0.0, 22.99], [8.13, 6.04, 22.99], [2.05, 6.08, 22.8], [1.79, 6.35, 20.67], [8.13, 0.0, 21.27], [6.1, 0.0, 30.99], [4.06, 6.1, 30.99], [6.1, 6.1, 31.33], [6.1, 6.1, 29.1], [4.07, 0.0, 29.11], [6.1, 0.0, 27.03], [4.06, 6.1, 27.03], [6.1, 6.1, 27.02], [6.01, 6.01, 24.94], [4.07, 0.0, 24.96], [6.05, 0.0, 22.99], [4.07, 6.09, 22.74], [6.08, 6.08, 22.8], [6.34, 6.35, 20.67], [4.07, 0.0, 20.81]], "largest_force_eV_per_A": 0.049}, "run_times": ["structure search with the learned potential PET-MAD and D3 (123 atoms): 249 s on 16 vCPUs (AMD EPYC).", "r²SCAN+rVV10 relaxation of a slab in our DFT code, 5 runs (60 to 123 atoms): 52 to 349 s each on 16 vCPUs (AMD EPYC, Intel Xeon).", "r²SCAN+rVV10 single point of a slab in our DFT code, 5 runs (60 to 123 atoms): 31 to 353 s each on 16 vCPUs (AMD EPYC)."]}